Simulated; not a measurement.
{"formula": "Y12Co6Ag", "space_group": "Im-3", "property": "plasma frequency and Fermi velocity", "method": {"name": "r²SCAN", "program": "The DFT code and BoltzTraP2 26.3.1", "known_error": "In our tests on 28 metals, its plasma frequencies missed the measured ones by 13% in the median and were mostly too high, most of all in the magnets Fe and FeSn, at 1.7 and 2.6 times the measured."}, "notes": ["BoltzTraP2 interpolated the bands from 518 irreducible k-points. The sums over the Fermi surface are at 300 K, without spin–orbit coupling. The plasma frequency is Drude's, unscreened. All electrons are taken to have one mean free path λ, which isn't calculated. Correlations that make electrons heavier are left out.", "These are the figures of the magnetic order that is given, and can change much with that order.", "The remaining notes are on the crystal's structure and ground state.", "r²SCAN puts the magnetic metals Cr, Fe and Co too low in energy beside many of their compounds, so one that has been made can seem unstable, most of all where that element is among its competing phases.", "r²SCAN can give a metal moments that are too large, or that the real one lacks, and can choose the wrong order."], "structure": {"cell": {"a": 9.703}, "sites": [["Y", "24g", 0, 0.1924, 0.3023], ["Co", "12e", 0.1113, 0, 0.5], ["Ag", "2a", 0, 0, 0]], "relaxed_in": "r²SCAN", "starting_structure": "a calculated one from the Alexandria database"}, "values": {"plasma_frequency_eV": 1.54, "rms_fermi_velocity_1e5_m_per_s": 1.6, "resistivity_times_mean_free_path_1e-16_ohm_m2": 38.1, "spin_polarisation_of_current_percent": -4}, "ground_state": {"method": "r²SCAN", "program": "dft", "energy_above_hull_meV_per_atom": 32, "magnetic_order": "ferrimagnetic"}, "notes_on_the_results": {"notes": ["The mean plasma frequency is 1.07 eV for the majority spin and 1.11 eV for the minority spin, which add in squares. In these sums the two spins have 0.62 and 0.23 states per eV and atom, with root-mean-square velocities of 1.30 and 2.21 × 10⁵ m/s. With one relaxation time, the current's spin polarisation is 4%, in favour of the minority spin."]}, "run_times": {"this_property": ["r²SCAN single point with band energies, 10 runs (19 atoms, 6×6×6 k-mesh, spin-polarised): from 28 s (bands at 18 k-points) to 2.1 min (bands at 320 k-points) on 16 vCPUs, summing to 14 min.", "BoltzTraP2, band interpolation and Boltzmann transport, 5 runs (19 atoms): from 4 s (23 bands, 18 irreducible k-points) to 10 s (24 bands, 518 irreducible k-points) on 4 vCPUs (AMD EPYC), summing to 29 s.", "Together these used 3.9 vCPU-hours."]}}